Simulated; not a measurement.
{"formula": "ZnSe", "space_group": "P6_3mc", "property": "phonon spectrum", "method": {"name": "harmonic phonons by finite displacements in r²SCAN", "program": "The DFT code for the forces and phonopy 4.13 for the dynamical matrices, with our own scripts for the force constants, their interpolation and the sums", "known_error": "In our tests of r²SCAN on insulators without moments, the highest optical frequency at Γ, without any longitudinal shift, was typically 1.3% from the measured one (91 crystals) and the entropy at 298 K 1.2% (62), with nine in ten within about 6 and 4%, but one soft polar mode was 30% too low. Those tests had phonopy's usual interpolation, and not this one, which hasn't been tested against measurement. It's least sure for the softest sound waves, which it can make too stiff or too soft, and so for the displacements, above all in layers, chains or molecules."}, "notes": ["The force constants are from frozen waves at 4 distinct wavevectors, on a superlattice that is at least 8 Å across.", "The LO–TO splitting is from Born charges and ε∞ found by perturbation theory with r²SCAN.", "The optical frequencies at Γ are without the shift of the longitudinal modes.", "On a superlattice under 10 Å across the displacements may be off by 5% or more, since it has few of the long waves on which they rest.", "The sums over the modes are given whether or not the crystal survives to each temperature, and leave out anharmonicity and thermal expansion.", "An instability between the calculated wavevectors could be missed, as could a weak one to a uniform strain.", "The Debye temperature is that of a Debye spectrum with the same mean frequency, and can lie far from the usual one, which rests on the sound waves.", "The remaining notes are on the crystal's structure and ground state.", "A crystal with this formula and space group has been made, but this one began from another, predicted structure, and needn't have the same arrangement of atoms.", "The gap in r²SCAN is typically 20 to 30% too narrow, by our tests."], "structure": {"cell": {"a": 4.004, "c": 13.112}, "sites": [["Zn", "2a", 0, 0, 0], ["Zn", "2b", "1/3", "2/3", 0.2498], ["Se", "2a", 0, 0, 0.187], ["Se", "2b", "1/3", "2/3", 0.4374]], "relaxed_in": "r²SCAN", "starting_structure": "a calculated one from the Alexandria database"}, "values": {"has_imaginary_modes": false, "highest_frequency_cm-1": 249, "optical_frequencies_at_gamma_cm-1": [44, 44, 45, 45, 55, 55, 113, 115, 173, 202, 202, 203, 204, 204, 205, 205, 205, 205, 213, 236, 237], "highest_longitudinal_frequency_at_gamma_cm-1": 249, "frequencies_at_zone_boundary_cm-1": {"A": [26, 26, 26, 26, 53, 53, 53, 53, 60, 60, 154, 154, 203, 203, 203, 203, 205, 205, 205, 205, 223, 223, 246, 246], "M": [55, 61, 67, 68, 68, 71, 88, 88, 159, 159, 174, 190, 196, 206, 206, 206, 206, 207, 209, 209, 210, 214, 220, 221], "L": [60, 60, 71, 71, 72, 72, 81, 81, 161, 161, 178, 178, 201, 201, 206, 206, 208, 208, 209, 209, 214, 214, 219, 219]}, "dispersion_cm-1": {"(ζ, 0, 0)": {"ζ = 0": [0, 0, 0, 44, 44, 45, 45, 55, 55, 113, 115, 173, 202, 202, 203, 204, 204, 205, 205, 205, 213, 236, 237, 248], "ζ = 1/8*": [24, 27, 49, 50, 51, 60, 62, 62, 74, 114, 115, 170, 202, 203, 204, 204, 205, 205, 206, 208, 214, 233, 234, 245], "ζ = 1/4*": [41, 50, 59, 60, 68, 71, 73, 99, 100, 133, 134, 168, 196, 204, 205, 205, 206, 207, 208, 210, 217, 225, 227, 237], "ζ = 3/8*": [51, 60, 65, 66, 70, 71, 76, 100, 135, 160, 162, 181, 188, 205, 206, 206, 207, 208, 208, 212, 216, 217, 222, 227], "ζ = 1/2": [55, 61, 67, 68, 68, 71, 88, 88, 159, 159, 174, 190, 196, 206, 206, 206, 206, 207, 209, 209, 210, 214, 220, 221]}, "(ζ, ζ, 0)": {"ζ = 0": [0, 0, 0, 44, 44, 45, 45, 55, 55, 113, 115, 173, 202, 202, 203, 204, 204, 205, 205, 205, 213, 236, 237, 248], "ζ = 1/6*": [54, 57, 67, 70, 70, 77, 81, 97, 106, 138, 139, 169, 193, 206, 206, 207, 208, 209, 210, 211, 218, 222, 224, 232], "ζ = 1/4*": [61, 64, 67, 84, 87, 97, 100, 100, 137, 160, 161, 176, 181, 204, 205, 206, 208, 211, 212, 215, 216, 216, 218, 218], "ζ = 1/3*": [58, 68, 68, 81, 104, 104, 112, 112, 153, 163, 163, 169, 191, 192, 192, 195, 210, 210, 211, 216, 218, 218, 219, 219], "ζ = 1/2": [55, 61, 67, 68, 68, 71, 88, 88, 159, 159, 174, 190, 196, 206, 206, 206, 206, 207, 209, 209, 210, 214, 220, 221]}, "(0, 0, ζ)": {"ζ = 0": [0, 0, 0, 44, 44, 45, 45, 55, 55, 113, 115, 173, 202, 202, 204, 204, 205, 205, 205, 205, 213, 236, 237, 249], "ζ = 1/8*": [7, 7, 15, 41, 41, 47, 47, 55, 55, 101, 125, 171, 202, 202, 204, 204, 205, 205, 205, 205, 214, 233, 239, 249], "ζ = 1/4*": [14, 14, 31, 37, 37, 50, 50, 55, 55, 88, 136, 168, 202, 202, 203, 203, 205, 205, 205, 205, 216, 230, 242, 248], "ζ = 3/8*": [20, 20, 32, 32, 46, 52, 52, 54, 54, 75, 146, 162, 203, 203, 203, 203, 205, 205, 205, 205, 219, 226, 244, 247], "ζ = 1/2": [26, 26, 26, 26, 53, 53, 53, 53, 60, 60, 154, 154, 203, 203, 203, 203, 205, 205, 205, 205, 223, 223, 246, 246]}}, "density_of_states": {"bin_width_cm-1": 20, "percent_of_modes": [0, 1, 7, 15, 9, 3, 2, 5, 6, 5, 39, 6, 1]}, "mean_frequency_cm-1": 154, "mean_frequency_by_element_cm-1": {"Zn": 148, "Se": 160}, "debye_temperature_of_the_mean_frequency_K": 295, "widest_gap_cm-1": 0, "zero_point_energy_meV_per_atom": 28.6, "vibrational_free_energy_meV_per_atom": {"50 K": 28, "100 K": 23, "200 K": 2, "298 K": -30, "600 K": -173, "1000 K": -421}, "vibrational_entropy_J_per_K_mol_atoms": {"50 K": 4.6, "100 K": 13.2, "200 K": 26.9, "298 K": 36.1, "600 K": 53.0, "1000 K": 65.7}, "isochoric_heat_capacity_J_per_K_mol_atoms": {"50 K": 8.2, "100 K": 16.6, "200 K": 22.2, "298 K": 23.7, "600 K": 24.6, "1000 K": 24.8}, "isochoric_specific_heat_at_298_K_J_per_g_K": 0.328, "mean_on_site_force_constant_N_per_m": {"Zn": 100, "Se": 138}, "rms_displacement_along_one_axis_at_298_K_Å": {"Zn": 0.113, "Se": 0.098}, "rms_displacement_along_one_axis_at_0_K_Å": {"Zn": 0.048, "Se": 0.042}, "rms_displacement_by_axis_at_298_K_Å": {"Zn": {"c": 0.113, "perpendicular to c": 0.113}, "Se": {"c": 0.097, "perpendicular to c": 0.099}}}, "measured": ["Measured on ZnSe (F-43m): Debye temperature 276 K.", "Measured on ZnSe (F-43m): Debye temperature 271 K (calorimetric, extrapolated to 0 K).", "Measured on ZnSe (cubic, F-43m): Debye temperature 270 K (single crystal).", "Measured on ZnSe (F-43m): heat capacity 49 J/(mol K) (300 K).", "Measured on ZnSe (sphalerite, F-43m): heat capacity 49 J/(mol K).", "Measured on ZnSe (zincblende, F-43m): highest zone-centre phonon 207 cm⁻¹ (Raman scattering).", "Measured on ZnSe (zinc blende, F-43m): highest zone-centre phonon 205 cm⁻¹ (powder, 300 K, Raman scattering).", "Measured on ZnSe (α, F-43m): standard entropy 71.94 J/(mol K) (298.15 K).", "Measured on ZnSe (F-43m): standard entropy 16.8 cal/(mol K), or 35.1 J/(K·mol of atoms) (298 K).", "Measured on ZnSe (α, F-43m): standard entropy 71.94 J/(mol K), or 35.97 J/(K·mol of atoms) (298.15 K).", "Measured on ZnSe (F-43m): zone-centre LO phonon 253 cm⁻¹ (Raman scattering).", "Measured on ZnSe (cubic, F-43m): zone-centre LO phonon 252 cm⁻¹ (bulk).", "Measured on ZnSe (zincblende, F-43m): zone-centre LO phonon 250 cm⁻¹."], "ground_state": {"method": "r²SCAN", "program": "dft", "energy_above_hull_meV_per_atom": 0, "magnetic_order": "none"}, "notes_on_the_results": {"notes": ["For the interpolation, each force constant, apart from the dipoles' part, which is summed by Ewald's method, is shared among its pair's periodic images, with weights that fall as the seventh power of their distance, and the shares are then adjusted to meet Born and Huang's conditions of rotational invariance and zero stress. That leaves the modes at the superlattice's own wavevectors as they were calculated.", "The zone's boundary is listed only where a wave doubles the cell. The softest mode there has 54% of its kinetic energy on Se and 46% on Zn, and moves the atoms mostly perpendicular to c.", "The spectrum has no gap wider than 6 cm⁻¹.", "The dispersion's lines are in the reciprocal axes of the conventional cell, and run from Γ up to the wave that doubles the primitive cell. A point with * is interpolated, which is least sure for the lowest branches, and can make a real mode imaginary, or an imaginary one real. At ζ = 0 the longitudinal modes have their shift for that direction. On a superlattice under 10 Å across, a low mode with * can be off by half or more, as one was in our test of HfVGe."]}, "run_times": {"this_property": ["r²SCAN single point (8 atoms, 256 k-points): 28 s on 4 vCPUs (Intel Xeon).", "r²SCAN single point, 28 runs: from 17 s (8 atoms, 256 k-points) to 50 s (16 atoms, 128 k-points) on 16 vCPUs (Intel Xeon), summing to 15 min.", "r²SCAN DFPT permittivity and Born charges with their ground state (8 atoms, 98 k-points, 300-point k-mesh for the density and further k-points of its own for the field's response): 1.8 min on 4 vCPUs (Intel Xeon).", "phonopy, phonon spectrum and thermal properties from given force constants (8 atoms): 2 s on 4 vCPUs (Intel Xeon).", "phonopy, phonon spectrum and thermal properties from given force constants (8 atoms): 4 s on 1 vCPU (Intel Xeon).", "phonopy, phonon density of states from given force constants (8 atoms): 1 s on 1 vCPU (Intel Xeon).", "phonopy, phonon dispersion from given force constants (8 atoms): 1 s on 1 vCPU (Intel Xeon).", "Together these used 4.1 vCPU-hours."]}}